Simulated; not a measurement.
{"formula": "Zr2Se", "space_group": "C2/m", "property": "plasma frequency and Fermi velocity", "method": {"name": "r²SCAN", "program": "The DFT code and BoltzTraP2 26.3.1", "known_error": "In our tests on 28 metals, its plasma frequencies missed the measured ones by 13% in the median and were mostly too high, most of all in the magnets Fe and FeSn, at 1.7 and 2.6 times the measured."}, "notes": ["BoltzTraP2 interpolated the bands from 575 irreducible k-points. The sums over the Fermi surface are at 300 K, without spin–orbit coupling. The plasma frequency is Drude's, unscreened. All electrons are taken to have one mean free path λ, which isn't calculated. Correlations that make electrons heavier are left out."], "values": {"plasma_frequency_eV": 1.98, "rms_fermi_velocity_1e5_m_per_s": 2.1, "resistivity_times_mean_free_path_1e-16_ohm_m2": 30.8, "lowest_plasma_frequency_eV": 1.42, "highest_plasma_frequency_eV": 2.58, "resistivity_times_mean_free_path_along_best_axis_1e-16_ohm_m2": 20.3, "resistivity_times_mean_free_path_along_worst_axis_1e-16_ohm_m2": 44.9}, "structure": {"cell": {"a": 15.206, "b": 3.644, "c": 9.901, "beta": 90.45}, "sites": [["Zr", "4i", 0.0857, 0, 0.0813], ["Zr", "4i", 0.2174, 0, 0.3754], ["Zr", "4i", 0.2525, 0, 0.8778], ["Zr", "4i", 0.4106, 0, 0.1779], ["Se", "4i", 0.1453, 0, 0.6305], ["Se", "4i", 0.4123, 0, 0.7094]], "relaxed_in": "r²SCAN", "starting_structure": "a calculated one from the Alexandria database"}, "ground_state": {"method": "r²SCAN", "program": "dft", "energy_above_hull_meV_per_atom": 95, "magnetic_order": "none"}, "notes_on_the_results": {"notes": ["The plasma frequency is 2.58 eV along b, 1.76 at 9° from c and 1.42 at 9° from the normal to the bc plane, with a root mean square of 1.98. On their own k-mesh, these sums have 0.78 states per eV and atom at the Fermi level.", "The resistivity times λ is 20.3 × 10⁻¹⁶ Ω m² along b, 38.7 at 22° from [10−1] and 44.9 at 2° from [101], with a harmonic mean of 30.8.", "The remaining notes are on the crystal's structure and ground state.", "The crystal lies 95 meV per atom above another structure of this formula, a measured one (COD 2107069) in space group Pnnm."]}, "run_times": {"this_property": ["r²SCAN single point with band energies, 5 runs (12 atoms, 180 k-points): from 14 s (bands at 80 k-points) to 37 s (bands at 320 k-points) on 16 vCPUs, summing to 2.2 min.", "BoltzTraP2, band interpolation and Boltzmann transport, 3 runs (12 atoms, 7 bands): from 3 s (80 irreducible k-points) to 3 s (575 irreducible k-points) on 4 vCPUs (AMD EPYC), summing to 9 s.", "Together these used 35 vCPU-minutes."]}}